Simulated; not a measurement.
{"formula": "C2HO2Cl3", "space_group": "P2_1/c", "property": "relaxed structure and formation energy", "method": {"name": "r²SCAN+rVV10", "program": "dft", "known_error": "On molecular and organic crystals with hydrogen in our tests, none with a Hubbard U, it put 14 formation energies 0.1 eV per atom below their measured enthalpies, and made volumes 5% too small, on average. Its competing phases and elements may have used any of our builds. Put on one zero, their energies agreed within 0.13 meV per atom in nine of ten, but about one magnetic run in fifty ended in another state."}, "notes": ["The hull is built from a list of measured and predicted phases of these elements, in the same method. Most of those were relaxed by a learned potential and then loosely by DFT, which in a few left the potential's cell as it was.", "The cohesive energy is relative to free atoms, and not to free molecules.", "A label such as C1 counts that element's sites, in the structure's order.", "The formation energy is relative to graphite, H₂ molecules, O₂ molecules and Cl₂ molecules.", "Our list of phases has no other structure of this formula, so none was compared.", "In a crystal of molecules, the gap in r²SCAN+rVV10 was typically 35 to 45% narrower than by G₀W₀ in our tests."], "values": {"formation_energy_eV_per_atom": -0.677, "energy_above_hull_meV_per_atom": 101, "cohesive_energy_eV_per_atom": 4.1, "band_gap_eV": 4.88, "gap_is_direct": false, "least_direct_gap_eV": 4.91, "density_g_per_cm3": 1.98, "volume_Å3_per_atom": 17.1, "magnetic_order": "none", "dimensions_of_bonding": 0, "is_polar": false, "nearest_neighbours_Å": {"H–O": 1.01, "C–O": 1.22, "C–C": 1.55, "C–Cl": 1.76}, "neighbours": {"C1": "2 O at 1.22 and 1.30 Å (127° apart) and 1 C at 1.55 Å", "C2": "1 C at 1.55 Å and 3 Cl (1 at 1.76, 1 at 1.77 and 1 at 1.78 Å)", "H": "1 O at 1.01 Å, facing 1 O at 1.58 Å (O–H···O 179°)", "O1": "1 C at 1.22 Å", "O2": "1 H at 1.01 Å and 1 C at 1.30 Å", "Cl1, Cl2 and Cl3": "1 C at 1.76 to 1.78 Å"}, "lowest_mixture_of_other_formulas": [{"formula": "CO2", "space_group": "Pa-3", "share_of_atoms": 0.375, "formation_energy_eV_per_atom": -1.384, "structure_is_from": "the Materials Project"}, {"formula": "C2Cl6", "space_group": "Pnma", "share_of_atoms": 0.333, "formation_energy_eV_per_atom": -0.301, "structure_is_from": "the Materials Project"}, {"formula": "HCl", "space_group": "Cmc2_1", "share_of_atoms": 0.25, "formation_energy_eV_per_atom": -0.632, "structure_is_from": "the Materials Project"}, {"formula": "C", "share_of_atoms": 0.042}], "energy_above_that_mixture_meV_per_atom": 101}, "measured": ["Measured at 105 K: a = 6.126 Å, b = 9.573 Å, c = 11.243 Å and β = 119.23° (Acta Crystallographica E, 2003; COD 2201886). The relaxed volume is 4.9% smaller. In the measured cell, the relaxed fractional coordinates put every atom but H within 0.21 Å of its measured place, and every H within 0.30 Å. A measured place of H is often rough, above all where it was found with X-rays, which hardly see H and put it too near the atom that it is bonded to.", "Measured: volume 17.98 Å³/atom (105 K, diffraction)."], "structure": {"cell": {"a": 6.053, "b": 9.479, "c": 10.905, "beta": 119.02}, "sites": [["C", "4e", 0.0559, 0.1364, 0.3963], ["C", "4e", 0.1012, 0.2411, 0.8174], ["H", "4e", 0.2204, 0.0263, 0.562], ["O", "4e", 0.1547, 0.587, 0.1458], ["O", "4e", 0.2603, 0.0999, 0.5084], ["Cl", "4e", 0.1532, 0.0887, 0.924], ["Cl", "4e", 0.1669, 0.7156, 0.848], ["Cl", "4e", 0.3694, 0.2224, 0.2983]], "relaxed_in": "r²SCAN+rVV10", "before_relaxation": {"source": "a measured one from the Crystallography Open Database", "space_group": "P2_1/c", "cell": {"a": 6.126, "b": 9.573, "c": 11.243, "beta": 119.23}, "sites": [["C", "4e", 0.0542, 0.1404, 0.3996], ["C", "4e", 0.0967, 0.2377, 0.8222], ["H", "4e", 0.224, 0.05, 0.546], ["O", "4e", 0.1532, 0.592, 0.139], ["O", "4e", 0.2616, 0.1027, 0.5068], ["Cl", "4e", 0.1689, 0.0882, 0.9279], ["Cl", "4e", 0.1753, 0.7078, 0.8341], ["Cl", "4e", 0.3493, 0.2222, 0.2944]]}}, "notes_on_the_results": {"notes": ["DFT reaches this structure both by itself and after a learned potential has taken the relaxation's first steps. No distortion of lower symmetry was looked for, except any that an order of spins or orbitals brings, so the crystal may be unstable against one.", "The strongest bonds, judged by their lengths, form separate C₂HO₂Cl₃ groups, and the shortest contact between those is H–O at 1.58 Å. Between atoms other than H it is O–O at 2.59 Å.", "No moments survive from a start with parallel spins.", "The band gap is indirect, from the zone-boundary point k = (0.5, 0, 0) to Γ. The least direct gap lies at Γ. Here k is in the reciprocal axes of the conventional cell."]}, "run_times": {"relaxation_and_ground_state": ["The learned potential PET-MAD, first guess at the structure, which DFT may not use (32 atoms): 16 s on 4 vCPUs (Intel Xeon).", "r²SCAN+rVV10 single point, 2 runs (32 atoms, 16 k-points, spin-polarised): 16 to 19 s each on 16 vCPUs (Intel Xeon).", "r²SCAN+rVV10 relaxation, 4 runs (32 atoms): from 6 s (20 k-points, 2 steps) to 32 s (16 k-points, 11 steps) on 16 vCPUs (Intel Xeon), summing to 74 s.", "r²SCAN+rVV10 single point with band energies, 3 runs (32 atoms, 20 k-points): from 10 s (bands at 33 k-points) to 36 s (bands at 69 k-points) on 16 vCPUs (Intel Xeon), summing to 58 s.", "Together these used 46 vCPU-minutes."]}}